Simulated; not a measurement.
{"formula": "KNpN2", "space_group": "C2/m", "property": "Bader charges", "method": {"name": "r²SCAN, with Bader's analysis of the density", "program": "our DFT code", "known_error": "In our tests on over 100 crystals, our DFT code's and VASP's mean charges of an element differed by 0.01 e in the median, and by about 0.3 e at most, in perchlorates, where our DFT code's match a calculation with all the electrons."}, "notes": ["A Bader charge is not an oxidation state: in a salt it's usually smaller, and in an alloy it also counts how the atoms share the space.", "Our own script averages the atoms' charges, and gives any maximum of the density on a bond between two like atoms of a non-metal or metalloid to those atoms.", "The values leave out spin–orbit coupling.", "The remaining notes are on the crystal's structure and ground state.", "A partly filled 5f shell has several states in r²SCAN, and a calculation can end in one that is up to 0.1 eV per atom above the lowest, with another gap and another ranking of the magnetic orders. An order of the 5f electrons can distort a crystal far more here than it really does: in our tests it strained a cubic one by 3.5%.", "The ground state's moments on neptunium are the spins alone, without the orbital moments that spin–orbit coupling brings. The real moments on neptunium, and their order, may be quite different, or they may vanish.", "r²SCAN puts the filled 5f levels of neptunium too high and the empty ones too low, so the real gap may be much wider than r²SCAN's.", "With spin–orbit coupling a gap in r²SCAN is usually too narrow, so it needn't be nearer the real one than the gap without.", "r²SCAN can choose the wrong magnetic order, or give one to a crystal that really has none."], "caution": "The crystal's structure or ground state is in some doubt; see the notes after the results.", "values": {"mean_charges_e": {"K": 0.78, "Np": 2.18, "N": -1.48}, "mean_basin_volumes_Å3": {"K": 19.7, "Np": 17.6, "N": 16.4}}, "structure": {"cell": {"a": 5.885, "b": 3.75, "c": 6.518, "beta": 102.9}, "sites": [["K", "2a", 0, 0, 0], ["Np", "2d", 0, 0.5, 0.5], ["N", "4i", 0.2616, 0, 0.6701]], "relaxed_in": "r²SCAN", "starting_structure": "a calculated one, made by putting other elements into a structure from the Materials Project or the Crystallography Open Database and relaxing it with the learned potential PET-OMat"}, "ground_state": {"method": "r²SCAN", "program": "our DFT code", "energy_above_hull_meV_per_atom": 0, "magnetic_order": "antiferromagnetic", "kind_of_order_is_decided_in_this_method": false}, "notes_on_the_results": {"notes": ["The remaining notes are on the crystal's structure and ground state.", "The crystal's relaxation began in space group R-3m with 4 atoms in the primitive cell, and didn't keep that symmetry.", "The pattern of the opposed spins is in doubt, since the order that was lowest in rougher runs seems to lack a change of structure by which the ground state gained.", "Against the structure on which the magnetic orders were first compared, the lowest one's relaxation strains the crystal by up to 6.4% and shifts atoms by up to 0.24 Å."]}, "run_times": {"this_property": ["Our DFT code, r²SCAN single point with Bader charges (8 atoms, 280 k-points, spin-polarised): 2.1 min on 16 vCPUs (Intel Xeon)."]}}